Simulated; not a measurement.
{"formula": "C16H24Cl2N2O4", "space_group": "P-1", "property": "electric field gradients and quadrupole couplings", "method": {"name": "r²SCAN+rVV10", "program": "dft", "known_error": "In our tests on 74 crystals, 83 quadrupole couplings of various elements lay typically 10% from the measured ones, and within 25% four times in five, though small ones can be far off."}, "notes": ["The gradients are for atoms at rest. Vzz is the tensor's principal value of largest size. A coupling is the size of eQVzz/h, for the isotope's tabulated quadrupole moment Q (Stone, IAEA, INDC(NDS)-0833, 2021). A site's number counts its element's sites in the structure's order.", "Our tests had no ²H, and no ¹⁴N in a molecule. Where water or a CH₃, NH₃ or NH₄ group turns, a measured coupling is an average, and can be far smaller."], "caution": "Some of these results are doubtful; see the notes after them.", "values": {"sites": {"C1": {"Vzz_1e21_V_per_m2": 0.7, "asymmetry": 0.75}, "C2": {"Vzz_1e21_V_per_m2": 3.43, "asymmetry": 0.46}, "C3": {"Vzz_1e21_V_per_m2": -0.57, "asymmetry": 0.65}, "C4": {"Vzz_1e21_V_per_m2": 3.68, "asymmetry": 0.26}, "C5": {"Vzz_1e21_V_per_m2": 4.63, "asymmetry": 0.06}, "C6": {"Vzz_1e21_V_per_m2": -0.96, "asymmetry": 0.72}, "C7": {"Vzz_1e21_V_per_m2": 3.45, "asymmetry": 0.1}, "C8": {"Vzz_1e21_V_per_m2": 3.71, "asymmetry": 0.15}, "H1": {"Vzz_1e21_V_per_m2": 2.74, "asymmetry": 0.01, "isotope": "2H", "quadrupole_coupling_size_MHz": 0.189, "highest_NQR_line_MHz": 0.142}, "H2": {"Vzz_1e21_V_per_m2": 2.68, "asymmetry": 0.03, "isotope": "2H", "quadrupole_coupling_size_MHz": 0.185, "highest_NQR_line_MHz": 0.14}, "H3": {"Vzz_1e21_V_per_m2": 2.72, "asymmetry": 0.01, "isotope": "2H", "quadrupole_coupling_size_MHz": 0.188, "highest_NQR_line_MHz": 0.142}, "H4": {"Vzz_1e21_V_per_m2": 2.76, "asymmetry": 0.03, "isotope": "2H", "quadrupole_coupling_size_MHz": 0.191, "highest_NQR_line_MHz": 0.145}, "H5": {"Vzz_1e21_V_per_m2": 2.71, "asymmetry": 0.01, "isotope": "2H", "quadrupole_coupling_size_MHz": 0.187, "highest_NQR_line_MHz": 0.141}, "H6": {"Vzz_1e21_V_per_m2": 2.76, "asymmetry": 0.05, "isotope": "2H", "quadrupole_coupling_size_MHz": 0.191, "highest_NQR_line_MHz": 0.145}, "H7": {"Vzz_1e21_V_per_m2": 2.71, "asymmetry": 0.01, "isotope": "2H", "quadrupole_coupling_size_MHz": 0.188, "highest_NQR_line_MHz": 0.141}, "H8": {"Vzz_1e21_V_per_m2": 2.5, "asymmetry": 0.05, "isotope": "2H", "quadrupole_coupling_size_MHz": 0.173, "highest_NQR_line_MHz": 0.132}, "H9": {"Vzz_1e21_V_per_m2": 2.72, "asymmetry": 0.05, "isotope": "2H", "quadrupole_coupling_size_MHz": 0.188, "highest_NQR_line_MHz": 0.143}, "H10": {"Vzz_1e21_V_per_m2": 2.68, "asymmetry": 0.05, "isotope": "2H", "quadrupole_coupling_size_MHz": 0.185, "highest_NQR_line_MHz": 0.141}, "H11": {"Vzz_1e21_V_per_m2": 2.79, "asymmetry": 0.06, "isotope": "2H", "quadrupole_coupling_size_MHz": 0.193, "highest_NQR_line_MHz": 0.147}, "H12": {"Vzz_1e21_V_per_m2": 2.37, "asymmetry": 0.03, "isotope": "2H", "quadrupole_coupling_size_MHz": 0.164, "highest_NQR_line_MHz": 0.124}, "O1": {"Vzz_1e21_V_per_m2": -14.1, "asymmetry": 0.44, "isotope": "17O", "quadrupole_coupling_size_MHz": 8.71, "highest_NQR_line_MHz": 2.52}, "O2": {"Vzz_1e21_V_per_m2": -15.8, "asymmetry": 0.09, "isotope": "17O", "quadrupole_coupling_size_MHz": 9.75, "highest_NQR_line_MHz": 2.92}, "N": {"Vzz_1e21_V_per_m2": -2.35, "asymmetry": 0.95, "isotope": "14N", "quadrupole_coupling_size_MHz": 1.16, "highest_NQR_line_MHz": 1.15}, "Cl": {"Vzz_1e21_V_per_m2": 33.9, "asymmetry": 0.1, "Vzz_axis": "towards a neighbouring C", "isotope": "35Cl", "quadrupole_coupling_size_MHz": 66.9, "highest_NQR_line_MHz": 33.5}}}, "structure": {"cell": {"a": 5.095, "b": 8.584, "c": 10.194, "alpha": 113.84, "beta": 94.91, "gamma": 95.25}, "sites": [["C", "2i", 0.0266, 0.2919, 0.0702], ["C", "2i", 0.0586, 0.1664, 0.625], ["C", "2i", 0.0822, 0.1848, 0.1555], ["C", "2i", 0.1688, 0.8718, 0.4987], ["C", "2i", 0.2112, 0.0365, 0.6147], ["C", "2i", 0.2132, 0.2994, 0.3096], ["C", "2i", 0.2737, 0.4079, 0.075], ["C", "2i", 0.4658, 0.403, 0.3045], ["H", "2i", 0.0472, 0.7895, 0.0435], ["H", "2i", 0.0781, 0.3869, 0.3691], ["H", "2i", 0.1013, 0.8909, 0.8432], ["H", "2i", 0.1249, 0.6272, 0.8838], ["H", "2i", 0.2165, 0.0931, 0.1015], ["H", "2i", 0.2277, 0.4969, 0.0275], ["H", "2i", 0.2649, 0.2226, 0.3685], ["H", "2i", 0.274, 0.595, 0.2852], ["H", "2i", 0.3973, 0.6822, 0.7544], ["H", "2i", 0.4202, 0.3315, 0.0166], ["H", "2i", 0.4301, 0.5105, 0.5897], ["H", "2i", 0.4255, 0.4122, 0.77], ["O", "2i", 0.0898, 0.3147, 0.7262], ["O", "2i", 0.2991, 0.7534, 0.4885], ["N", "2i", 0.4002, 0.5118, 0.2266], ["Cl", "2i", 0.473, 0.078, 0.7519]], "relaxed_in": "r²SCAN+rVV10", "starting_structure": "a measured one from the Crystallography Open Database"}, "ground_state": {"method": "r²SCAN+rVV10", "program": "dft", "energy_above_hull_meV_per_atom": 199, "magnetic_order": "none"}, "notes_on_the_results": {"notes": ["By Löwdin's projections, Cl's p orbital along the axis of Vzz holds 1.30 electrons, and the two across it 1.94 each on average. These counts move charge from anions to cations, so they compare only between sites with like neighbours, and to about 0.03 electron. In our tests such counts followed large changes of a gradient, but not always those of about 10%.", "Where the asymmetry is near 1, Vzz's sign and axis say little.", "The remaining notes are on the crystal's structure and ground state.", "In our tests on crystals of molecules, so narrow a gap in r²SCAN+rVV10 was typically 25 to 40% narrower than HSE06's, which may itself be too narrow."]}, "run_times": {"this_property": ["r²SCAN+rVV10 single point with electric field gradients (48 atoms, 112 k-points): 20 s on 16 vCPUs (AMD EPYC).", "r²SCAN+rVV10 single point (48 atoms, 112 k-points): 28 s on 16 vCPUs (AMD EPYC).", "Together these used 13 vCPU-minutes."]}}